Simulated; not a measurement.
{"material": "Pm-3n Mo₃Si(110) on I-43d Cu₁₅Si₄(110)", "family": "joints between two conductors", "design": {"substrate": "Cu15Si4", "film": "Mo3Si", "fit": 1}, "method": "One abrupt interface between two stoichiometric slabs in vacuum, at 0 K, with the film strained to the substrate. Indices are on the axes of each space group's standard setting. Each crystal was relaxed beforehand in r²SCAN+rVV10 in VASP. The learned potential PET-MAD ranked its faces and endings, and with D3 chose the arrangement, and but for magnetic metals and some other magnets set the film's thinning and inner displacements and each slab's far face, which DFT holds as they are. r²SCAN+rVV10 in our DFT code (PAW, 480 eV, dipole correction) relaxed up to 6 Å on each side of the interface, and the same atoms of each slab alone, for up to three pairs of endings. The values are those of the pair with the highest work of separation less the cost of its two cuts, which is the potential's less what the bare slabs gain in DFT.", "check_against_measurements": {"summary": "The works were compared with published values for 30 pairs. The 6 pairs of solid elements, whose values rest on estimated surface energies, were 0.27 J/m² off (root mean square), but the 24 of a metal on a carbide, nitride or boride, mostly measured as liquid drops and then raised by 28% (the median by which the solid metals' calculated surface energies exceed their liquids' measured surface tensions), were 1.3 J/m² too high on average, and their differences hardly beat predicting none (1.15 against 1.26 J/m²). The work functions of 41 faces, nearly all of elements, were 0.31 eV off, and 0.11 eV too low on average. Works between other compounds, and the distance, are unchecked. About a fifth of the library was added after this comparison: most of its magnets, ordered alloys and semimetals, every crystal of over 24 atoms, and those with Pr, Nd or a noble gas.", "properties": {"work of separation": {"bar": "missed, with an error in a change of 1.18 J/m², against a bar of 0.45 and 1.44 for predicting no change", "least_change_taken_as_resolved": "1.45 J/m²"}, "contact potential": {"bar": "missed, with an error in a change of 0.41 eV, against a bar of 0.30 and 0.82 for predicting no change", "least_change_taken_as_resolved": "0.45 eV"}}}, "warnings": ["Only those faces of Cu₁₅Si₄ that have small cells were tried, so it may have one of lower energy.", "Nothing tests how far the two crystals would react in time, or whether this interface could be grown. Other faces, endings or oxygen contents can give very different values."], "caution": "Some of these results are doubtful; see the notes after them.", "substrate": {"formula": "Cu15Si4", "space_group": "I-43d", "lattice_lengths_A": [9.591, 9.591, 9.591], "face": "(110)", "cells_in_the_ending": 1, "outer_planes_before_relaxing": "Cu₂, Cu₂ at 0.4 Å, Cu at 0.7 Å, Cu₃ at 1.1 Å", "on_the_relaxed_bare_face": "each element's outermost atom lies at a depth of 0.0 Å for Cu and 1.2 Å for Si", "bare_work_function_eV": 4.43}, "film": {"formula": "Mo3Si", "space_group": "Pm-3n", "lattice_lengths_A": [4.884, 4.884, 4.884], "face": "(110)", "cells_in_the_ending": 1, "outer_planes_before_relaxing": "Mo₂, Mo₂ at 0.9 Å, Mo₂ at 1.7 Å, Si₂ at 2.6 Å", "on_the_relaxed_bare_face": "each element's outermost atom lies at a depth of 0.0 Å for Mo and 2.5 Å for Si", "note": "The lattice lengths are the unstrained crystal's, and the bare levels the strained film's.", "bare_work_function_eV": 3.9}, "fit": "2 cells of Mo₃Si(110) on 1 of Cu₁₅Si₄(110), with [1-1-1] along [1-1-1], in 65.1 Å² and 140 atoms; the film is strained by −1.8% and −1.8% in the plane and +1.3% along its normal", "values": {"work_of_separation_J_per_m2": 4.56, "shortest_distance_across_A": 2.48, "contact_potential_eV": -0.53}, "standard_errors": {"work_of_separation_J_per_m2": 0.05, "contact_potential_eV": 0.09, "shortest_distance_across_A": 0.01}, "definitions": {"work_of_separation_J_per_m2": "The energy to part the interface into two relaxed slabs, with the film still strained.", "shortest_distance_across_A": "The shortest distance between an atom of the substrate and one of the film.", "contact_potential_eV": "The film's work function less the substrate's, on the bare faces that join.", "standard_errors": "Rough allowances for tied endings, a field in a slab, charge in r²SCAN's bands or a semimetal's gap on the k-mesh. They aren't statistical, and leave out the method's own error."}, "search": ["the learned potential PET-MAD, with D3's dispersion, relaxed 96 placings of 9 pairs of endings, and has a work of separation of 4.94 J/m² for this one", "Cu₁₅Si₄ ends, before relaxing and in one cell of its face, in Cu₂, Cu₂ at 0.4 Å, Cu at 0.7 Å, Cu₃ at 1.1 Å", "Mo₃Si ends, before relaxing and in one cell of its face, in Mo₂, Mo₂ at 0.9 Å, Mo₂ at 1.7 Å, Si₂ at 2.6 Å"], "other_endings": ["in the same DFT with Cu₁₅Si₄ ending in Cu₃, Cu₂Si at 0.5 Å, Si₂ at 1.0 Å, Cu₂Si at 1.5 Å, which ranks 0.01 J/m² behind: contact potential −0.72 eV and work of separation 4.55 J/m², with a bare work function of 4.62 eV for Cu₁₅Si₄ and Mo–Si nearest across (its joined cell's furthest atom, of Si, moved 2.10 Å; less sure, for a rearranged joined cell and the start of a reaction or of mixing)", "in the same DFT with Cu₁₅Si₄ ending in Cu, Cu₃ at 0.5 Å, Cu₂Si at 0.9 Å, Si₂ at 1.4 Å (the cut goes through a plane of Cu₂, and leaves it partly filled, with Cu), which ranks 0.14 J/m² behind: contact potential −0.58 eV and work of separation 4.46 J/m², with a bare work function of 4.47 eV for Cu₁₅Si₄ and Mo–Si nearest across (its joined cell's furthest atom, of Cu, moved 1.81 Å; less sure, for a rearranged joined cell)", "another pair of endings ties with the first, in this ranking or in the potential's alone, so its values could have come first"], "bonding": "shortest distance across 2.48 Å (Mo–Cu, the film's atom first); contacts within 1.17 times their covalent radii and 0.7 Å of both atoms' shortest: Mo–Cu 63.0 per nm² at 2.48–3.27 Å, Mo–Si 4.6 per nm² at 2.60–2.84 Å", "structure": {"cell_A": [[8.306, 0.0, 0.0], [-2.769, 7.831, 0.0], [0.0, 0.0, 40.32]], "symbols": "Cu Cu Cu Si Cu Cu Si Si Cu Cu Si Cu Cu Cu Cu Cu Cu Cu Cu Cu Cu Cu Si Cu Cu Si Si Cu Cu Si Cu Cu Cu Cu Cu Cu Cu Cu Cu Cu Cu Si Cu Cu Si Si Cu Cu Si Cu Cu Cu Cu Cu Cu Cu Cu Cu Cu Cu Si Cu Cu Si Si Cu Cu Si Cu Cu Cu Cu Cu Cu Cu Cu Si Si Mo Mo Mo Mo Mo Mo Si Si Mo Mo Mo Mo Mo Mo Si Si Mo Mo Mo Mo Mo Mo Si Si Mo Mo Mo Mo Mo Mo Si Si Mo Mo Mo Mo Mo Mo Si Si Mo Mo Mo Mo Mo Mo Si Si Mo Mo Mo Mo Mo Mo Si Si Mo Mo Mo Mo Mo Mo", "substrate_atoms": 76, "positions_from_the_learned_potential_A": [[-0.66, 4.23, 6.95], [3.49, 3.34, 6.96], [5.86, 6.02, 7.06], [5.23, 1.7, 7.13], [4.12, 7.81, 7.22], [1.67, 4.99, 7.42], [1.16, 2.66, 7.63], [-0.24, 6.53, 7.62], [3.03, 1.14, 7.98], [5.51, 3.85, 8.27], [3.82, 5.54, 8.15], [7.27, 2.14, 8.36], [1.99, 7.31, 8.29], [0.79, 0.36, 8.43], [0.06, 4.54, 9.2], [2.81, 3.38, 9.28], [-2.07, 5.92, 9.48], [5.08, 1.77, 9.55], [4.16, 7.44, 9.66], [0.08, 6.93, 9.97], [0.67, 2.36, 10.14], [2.24, 5.62, 10.15], [6.64, 3.56, 10.48], [4.48, 4.65, 10.55], [2.85, 1.41, 10.78], [0.73, 0.01, 11.0], [2.11, 7.82, 11.06], [7.0, 1.37, 11.4], [0.37, 4.57, 11.6], [2.52, 3.59, 11.66], [-1.87, 5.59, 11.92], [4.85, 2.46, 11.89], [4.23, 6.85, 12.06], [0.08, 7.44, 12.4], [0.89, 1.85, 12.56], [2.08, 5.87, 12.73], [6.98, 3.41, 12.9], [4.22, 4.51, 13.06], [5.04, 0.4, 13.4], [-2.08, 7.34, 13.57], [3.12, 2.05, 13.58], [-0.24, 5.53, 13.82], [1.45, 3.82, 13.92], [7.28, 1.19, 14.08], [3.82, 6.5, 14.34], [5.32, 2.6, 14.41], [5.84, 5.15, 14.77], [0.26, 7.75, 14.91], [1.2, 1.5, 14.93], [1.83, 5.84, 15.44], [-0.69, 3.57, 15.2], [3.7, 4.16, 15.45], [5.59, 0.48, 15.89], [5.16, 7.3, 15.94], [3.48, 1.81, 16.63], [-0.51, 5.79, 16.27], [1.54, 3.37, 16.25], [5.62, 3.03, 16.7], [3.47, 6.59, 18.0], [-0.54, 1.74, 16.64], [1.17, 7.29, 17.24], [1.58, 0.26, 17.01], [5.63, 5.47, 17.37], [3.6, 3.97, 17.82], [-0.64, 3.85, 17.75], [1.54, 4.98, 17.98], [5.19, 1.24, 18.55], [7.93, 0.35, 18.45], [3.18, 2.6, 19.7], [-0.55, 5.89, 18.81], [1.19, 2.36, 18.38], [5.55, 3.81, 19.08], [5.7, 6.4, 19.76], [7.3, 2.38, 19.62], [1.66, 6.6, 19.72], [2.85, 0.39, 19.01], [7.16, 2.6, 33.37], [5.86, 6.45, 33.37], [-0.32, 4.95, 32.78], [2.27, 0.18, 32.78], [7.89, 0.61, 31.8], [3.74, 6.48, 31.8], [-1.73, 5.95, 30.96], [0.91, 7.01, 30.96], [1.66, 0.61, 30.1], [5.82, 0.6, 30.1], [5.13, 6.97, 29.24], [-0.41, 2.07, 29.24], [-0.41, 6.48, 28.36], [6.51, 4.52, 28.36], [6.51, 0.11, 27.48], [0.97, 1.09, 27.48], [7.2, 2.56, 26.61], [5.82, 6.48, 26.61], [-0.41, 5.01, 25.74], [2.36, 0.11, 25.75], [7.89, 0.6, 24.87], [3.74, 6.47, 24.87], [-1.8, 5.98, 24.01], [0.98, 6.96, 24.01], [1.66, 0.61, 23.16], [5.83, 0.6, 23.16], [5.08, 6.97, 22.26], [-0.38, 2.04, 22.25], [-0.41, 6.49, 21.49], [6.54, 4.52, 21.44], [6.43, 0.13, 20.57], [1.06, 1.0, 20.6], [1.62, 6.51, 33.37], [3.1, 2.53, 33.37], [5.21, 1.04, 32.78], [5.04, 4.09, 32.78], [2.36, 4.52, 31.8], [0.97, 2.56, 31.8], [3.8, 2.03, 30.96], [6.45, 3.1, 30.96], [4.43, 4.52, 30.1], [0.28, 4.52, 30.1], [2.36, 3.05, 29.24], [2.36, 5.99, 29.24], [5.13, 2.56, 28.36], [3.74, 0.6, 28.36], [0.97, 4.03, 27.48], [3.74, 5.01, 27.48], [1.66, 6.47, 26.61], [3.05, 2.56, 26.61], [5.12, 1.1, 25.74], [5.13, 4.03, 25.74], [2.36, 4.51, 24.86], [0.97, 2.56, 24.86], [3.73, 2.09, 24.0], [6.51, 3.05, 24.0], [4.43, 4.51, 23.08], [0.29, 4.51, 23.12], [2.31, 3.09, 22.19], [2.37, 5.96, 22.23], [5.17, 2.54, 21.45], [3.76, 0.62, 21.52], [0.82, 4.13, 20.47], [3.69, 4.98, 20.43]], "relaxed_positions_A": [[-0.66, 4.23, 6.95], [3.49, 3.34, 6.96], [5.86, 6.02, 7.06], [5.23, 1.7, 7.13], [4.12, 7.81, 7.22], [1.67, 4.99, 7.42], [1.16, 2.66, 7.63], [-0.24, 6.53, 7.62], [3.03, 1.14, 7.98], [5.51, 3.85, 8.27], [3.82, 5.54, 8.15], [7.27, 2.14, 8.36], [1.99, 7.31, 8.29], [0.79, 0.36, 8.43], [0.06, 4.54, 9.2], [2.81, 3.38, 9.28], [-2.07, 5.92, 9.48], [5.08, 1.77, 9.55], [4.16, 7.44, 9.66], [0.08, 6.93, 9.97], [0.67, 2.36, 10.14], [2.24, 5.62, 10.15], [6.64, 3.56, 10.48], [4.48, 4.65, 10.55], [2.85, 1.41, 10.78], [0.73, 0.01, 11.0], [2.11, 7.82, 11.06], [7.0, 1.37, 11.4], [0.37, 4.57, 11.6], [2.52, 3.59, 11.66], [-1.87, 5.59, 11.92], [4.85, 2.46, 11.89], [4.23, 6.85, 12.06], [0.08, 7.44, 12.4], [0.89, 1.85, 12.56], [2.08, 5.87, 12.73], [6.98, 3.41, 12.9], [4.22, 4.51, 13.06], [5.04, 0.4, 13.4], [-2.08, 7.34, 13.57], [3.12, 2.05, 13.58], [-0.24, 5.53, 13.82], [1.45, 3.82, 13.92], [7.28, 1.19, 14.08], [3.81, 6.48, 14.35], [5.33, 2.6, 14.42], [5.85, 5.16, 14.78], [0.23, 7.73, 14.91], [1.2, 1.52, 14.93], [1.84, 5.85, 15.45], [-0.7, 3.55, 15.21], [3.7, 4.14, 15.43], [5.57, 0.47, 15.88], [5.15, 7.3, 15.97], [3.45, 1.79, 16.62], [-0.49, 5.77, 16.29], [1.54, 3.39, 16.27], [5.6, 3.0, 16.73], [3.48, 6.56, 18.05], [-0.55, 1.74, 16.65], [1.16, 7.28, 17.24], [1.56, 0.24, 17.04], [5.64, 5.44, 17.39], [3.57, 4.0, 17.82], [-0.66, 3.84, 17.76], [1.53, 4.98, 18.01], [5.21, 1.18, 18.55], [7.89, 0.36, 18.47], [3.21, 2.59, 19.7], [-0.54, 5.88, 18.85], [1.18, 2.36, 18.4], [5.5, 3.77, 19.11], [5.72, 6.4, 19.78], [7.29, 2.42, 19.66], [1.65, 6.61, 19.75], [2.83, 0.38, 19.04], [7.15, 2.6, 33.44], [5.86, 6.45, 33.44], [-0.33, 4.96, 32.85], [2.27, 0.18, 32.85], [7.89, 0.61, 31.87], [3.74, 6.48, 31.86], [-1.74, 5.95, 31.02], [0.9, 7.02, 31.03], [1.66, 0.61, 30.17], [5.82, 0.61, 30.17], [5.12, 6.97, 29.3], [-0.42, 2.08, 29.31], [-0.42, 6.48, 28.43], [6.51, 4.52, 28.43], [6.51, 0.12, 27.55], [0.97, 1.1, 27.55], [7.2, 2.56, 26.68], [5.81, 6.48, 26.68], [-0.42, 5.02, 25.79], [2.36, 0.11, 25.8], [7.89, 0.6, 24.94], [3.73, 6.47, 24.93], [-1.82, 5.99, 24.07], [0.98, 6.95, 24.08], [1.65, 0.61, 23.21], [5.82, 0.6, 23.22], [5.08, 6.97, 22.3], [-0.39, 2.05, 22.29], [-0.42, 6.5, 21.53], [6.53, 4.51, 21.51], [6.46, 0.13, 20.62], [1.05, 1.03, 20.65], [1.62, 6.52, 33.44], [3.09, 2.54, 33.44], [5.21, 1.04, 32.85], [5.04, 4.1, 32.85], [2.35, 4.53, 31.87], [0.97, 2.57, 31.86], [3.8, 2.03, 31.02], [6.44, 3.1, 31.03], [4.43, 4.53, 30.17], [0.28, 4.52, 30.17], [2.35, 3.06, 29.3], [2.35, 5.99, 29.31], [5.12, 2.56, 28.43], [3.74, 0.61, 28.43], [0.97, 4.03, 27.55], [3.73, 5.01, 27.55], [1.66, 6.48, 26.68], [3.04, 2.56, 26.68], [5.11, 1.11, 25.79], [5.13, 4.03, 25.79], [2.36, 4.52, 24.92], [0.97, 2.57, 24.93], [3.71, 2.1, 24.06], [6.52, 3.05, 24.07], [4.42, 4.52, 23.13], [0.29, 4.52, 23.16], [2.32, 3.09, 22.22], [2.35, 5.97, 22.25], [5.17, 2.54, 21.5], [3.76, 0.63, 21.59], [0.89, 4.08, 20.51], [3.67, 5.01, 20.48]], "largest_force_eV_per_A": 0.048}, "notes_on_the_results": {"warnings": ["The joined cell has rearranged, moving an atom of Cu in Cu₁₅Si₄ by 2.2 Å, and another search could end elsewhere."]}, "run_times": ["structure search with the learned potential PET-MAD and D3 (140 atoms): 810 s on 16 vCPUs (AMD EPYC).", "r²SCAN+rVV10 relaxation of a slab in our DFT code, 7 runs (64 to 140 atoms): 39 to 300 s each on 16 vCPUs (AMD EPYC, Intel Xeon).", "r²SCAN+rVV10 single point of a slab in our DFT code, 7 runs (64 to 140 atoms): 50 to 499 s each on 16 vCPUs (AMD EPYC, Intel Xeon)."]}